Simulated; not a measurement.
{"formula": "AlP", "space_group": "F-43m", "property": "a dopant's or impurity's charge states, levels and formation energy", "of": {"defect": "La on Al's site"}, "series": ["Guests on Al's site in AlP (F-43m)", "La on Al's site in different crystals"], "results": {"r²SCAN": {"method": {"name": "r²SCAN supercell at one k-point, searched from several starting structures in PBEsol, corrected for its size, and set against HSE06's band edges", "program": "VASP 6.6.1 for the supercells and the alignment of the band edges, and our DFT code for the host's permittivities, gap in HSE06 and competing phases, with our own scripts for the search, the relaxations and the size correction", "known_error": "As it's run here, against 16 measured levels of s and p elements on a site (12 in Si or Ge), this method was 0.09 eV off on average, or 7% of the gap (34% at worst), where guessing mid-gap is 31% off. That passed our mark. It gave no value for 2 more. The tests of the method as it's run here weren't blind: the calculation, and our rules for which values count, were refined after results on those cases had been seen, though nothing was fitted to them. Formation energies were checked only for 8 interstitial 3d metals in Si, and were 0.43 eV (16%) from measured ones on average, and mostly too low.", "formation_energies": "They are VASP's, and aren't shifted to our DFT code's, since no repeat in that code gave one. Only one of the host's elements is set by our DFT code's formation energy of the host. VASP's PAW files here are lighter, and on 247 binary compounds such files' formation energies differed from our DFT code's by 2% on average, but by up to 0.6 eV an ion in oxides."}, "values": {"stable_charges": null, "transition_levels": null, "formation_energy_with_fermi_level_at_valence_band_top_eV": null, "formation_energy_with_fermi_level_in_mid_gap_eV": null}}, "HSE06": {"method": {"name": "HSE06 supercell at one k-point, with the atoms relaxed from where r²SCAN left them after a search in PBEsol, and corrected for its size", "program": "Our DFT code, after the semilocal runs in VASP 6.6.1, with our own scripts for the search, the relaxations and the size correction", "known_error": "As it's run here, against 18 measured levels of s and p elements on a site (13 in Si or Ge), this method was 0.08 eV off on average, or 9% of the gap (36% at worst), and mostly too high, where guessing mid-gap is 32% off. That passed our mark. The tests of the method as it's run here weren't blind: the calculation, and our rules for which values count, were refined after results on those cases had been seen, though nothing was fitted to them."}, "values": {"stable_charges": null, "transition_levels": null}}, "DD-RSH-CAM": {"method": {"name": "DD-RSH-CAM supercell at one k-point, with the atoms relaxed from where r²SCAN left them after a search in PBEsol, and corrected for its size", "program": "Our DFT code, after the semilocal runs in VASP 6.6.1, with our own scripts for the search, the relaxations and the size correction", "known_error": "As it's run here, against 16 measured levels of s and p elements on a site (13 in Si or Ge), this method was 0.10 eV off on average, or 10% of the gap (42% at worst), and mostly too high, where guessing mid-gap is 31% off. That passed our mark. It gave no value for 2 more. The tests of the method as it's run here weren't blind: the calculation, and our rules for which values count, were refined after results on those cases had been seen, though nothing was fitted to them."}, "values": {"stable_charges": null, "transition_levels": null}}}, "explaining_quantities": {"about": "These are for the first supercell, and the charges that came out stable, except those whose energy is only an estimate. Each functional relaxes from the last one's structure, and stops once it's predicted to gain under 8 meV more (16 in r²SCAN, after its first step), so distances may be a few hundredths of an Å off its own minimum, or still the last one's. One k-point can split bonds that should be equal, by as much as 6% for a soft centre in a narrow gap, and so a splitting of that size doesn't show a real distortion. A guest's move off its site may be false too. Orbitals are Kohn–Sham ones at the supercell's one k-point, which misses the band edges, and count from that functional's own valence-band top with no correction for the cell's charge, so they aren't transition levels. The nearest atoms needn't all be bonded.", "host_band_edges_on_r²SCAN's_structure_with_the_mean_potentials_aligned": {"r²SCAN": {"valence_band_top_eV": 0.0, "conduction_band_bottom_eV": 1.93}, "HSE06": {"valence_band_top_eV": -0.3, "conduction_band_bottom_eV": 1.98}}, "r²SCAN": {"moments_and_shares": "within VASP's atomic spheres", "nearest_atoms_of_the_replaced_atom_Å": {"P": [2.37, 2.37, 2.37, 2.37]}, "by_charge": {"+2": {"is_settled": false, "nearest_atoms_Å": {"P": [2.77, 2.81, 2.9, 2.91, 3.42, 3.42]}, "guest_off_its_site_Å": 0.99, "the_cell's_moment_μB": 0, "highest_filled_orbital": {"eV": -0.11, "percent_on_the_guest": 0}, "lowest_empty_orbital": {"eV": 0.97, "percent_on_the_guest": 20}}, "+1": {"is_settled": false, "nearest_atoms_Å": {"P": [2.72, 2.72, 2.83, 2.89]}, "guest_off_its_site_Å": 0.8, "largest_move_of_a_host_atom_Å": 0.71, "the_cell's_moment_μB": 1, "moment_on_the_guest_μB": 0.1, "highest_filled_orbital": {"eV": 0.35, "percent_on_the_guest": 18}, "lowest_empty_orbital": {"eV": 0.95, "percent_on_the_guest": 22}}, "0": {"is_settled": false, "nearest_atoms_Å": {"P": [2.69, 2.69, 2.72, 2.92]}, "largest_move_of_a_host_atom_Å": 0.5, "the_cell's_moment_μB": 0, "highest_filled_orbital": {"eV": 0.41, "percent_on_the_guest": 22}, "lowest_empty_orbital": {"eV": 2.47, "percent_on_the_guest": 15}}}}, "HSE06": {"moments_and_shares": "Hirshfeld's and Voronoi's, in our DFT code", "nearest_atoms_of_the_replaced_atom_Å": {"P": [2.37, 2.37, 2.37, 2.37]}, "by_charge": {"+2": {"is_settled": false, "nearest_atoms_Å": {"P": [2.79, 2.83, 2.89, 2.89, 3.38, 3.38], "Al": [3.44, 3.45, 3.45, 3.46]}, "guest_off_its_site_Å": 1.01, "largest_move_of_a_host_atom_Å": 0.91, "the_cell's_moment_μB": 0, "highest_filled_orbital": {"eV": -0.15, "percent_on_the_guest": 0}, "lowest_empty_orbital": {"eV": 1.53, "percent_on_the_guest": 11}}, "+1": {"is_settled": false, "nearest_atoms_Å": {"P": [2.72, 2.72, 2.81, 2.86]}, "largest_move_of_a_host_atom_Å": 0.7, "the_cell's_moment_μB": 1, "moment_on_the_guest_μB": 0.14, "highest_filled_orbital": {"eV": 0.33, "percent_on_the_guest": 10}, "lowest_empty_orbital": {"eV": 1.33, "percent_on_the_guest": 12}}, "0": {"is_settled": false, "nearest_atoms_Å": {"P": [2.69, 2.69, 2.71, 2.89]}, "largest_move_of_a_host_atom_Å": 0.5, "the_cell's_moment_μB": 0, "highest_filled_orbital": {"eV": 0.34, "percent_on_the_guest": 12}, "lowest_empty_orbital": {"eV": 2.85, "percent_on_the_guest": 3}}}}, "DD-RSH-CAM": {"moments_and_shares": "Hirshfeld's and Voronoi's, in our DFT code", "nearest_atoms_of_the_replaced_atom_Å": {"P": [2.37, 2.37, 2.37, 2.37]}, "by_charge": {"+2": {"is_settled": false, "nearest_atoms_Å": {"P": [2.79, 2.83, 2.89, 2.9, 3.38, 3.38], "Al": [3.44, 3.44, 3.45, 3.46]}, "guest_off_its_site_Å": 1.02, "largest_move_of_a_host_atom_Å": 0.92, "the_cell's_moment_μB": 0, "highest_filled_orbital": {"eV": -0.16, "percent_on_the_guest": 0}, "lowest_empty_orbital": {"eV": 1.79, "percent_on_the_guest": 11}}, "+1": {"is_settled": false, "nearest_atoms_Å": {"P": [2.72, 2.72, 2.82, 2.86]}, "largest_move_of_a_host_atom_Å": 0.71, "the_cell's_moment_μB": 1, "moment_on_the_guest_μB": 0.13, "highest_filled_orbital": {"eV": 0.33, "percent_on_the_guest": 10}, "lowest_empty_orbital": {"eV": 1.59, "percent_on_the_guest": 12}}, "0": {"is_settled": false, "nearest_atoms_Å": {"P": [2.7, 2.7, 2.72, 2.9]}, "largest_move_of_a_host_atom_Å": 0.51, "the_cell's_moment_μB": 0, "highest_filled_orbital": {"eV": 0.35, "percent_on_the_guest": 12}, "lowest_empty_orbital": {"eV": 3.06, "percent_on_the_guest": 3}}}}}, "structure": {"host": {"relaxed_in": "r²SCAN", "relaxed_by": "our DFT code", "cell": {"a": 5.478}, "sites": [["Al", "4a", 0, 0, 0], ["P", "4c", 0.25, 0.25, 0.25]], "starting_structure": "a measured one from the Crystallography Open Database"}, "defect_in_r²SCAN": {"supercell_vectors_Å": [[-8.218, 0.0, 8.218], [0.0, 8.218, 8.218], [-8.218, 8.218, 0.0]], "the_16_nearest_atoms_from_the_guest_by_charge_Å": {"+2, not settled": [["P", 1.91, -0.57, -1.92], ["P", -1.94, -0.61, 1.94], ["P", 1.33, 2.24, 1.28], ["P", -1.29, 2.24, -1.33], ["P", 1.32, -2.88, 1.28], ["P", -1.29, -2.88, -1.33], ["Al", -0.05, -1.8, 2.96], ["Al", -2.96, -1.79, 0.04], ["Al", 2.98, -1.78, -0.09], ["Al", 0.09, -1.77, -2.99], ["Al", 2.75, 1.0, 2.69], ["Al", -2.7, 0.99, -2.75], ["Al", -2.84, 1.34, 2.83], ["Al", 2.94, 1.23, -2.94], ["P", 1.36, -0.33, 4.12], ["P", -4.13, -0.33, -1.37]], "+1, not settled": [["P", -1.91, -0.89, 1.72], ["P", 1.72, -0.88, -1.91], ["P", 1.3, 2.16, 1.29], ["P", -1.43, 2.07, -1.43], ["Al", -0.14, -2.06, 2.82], ["Al", 2.82, -2.05, -0.14], ["Al", -2.99, -2.02, -0.07], ["Al", -0.06, -2.02, -3.0], ["P", 1.24, -3.2, 1.23], ["P", -1.43, -3.2, -1.44], ["Al", 2.66, 0.79, 2.65], ["Al", -2.82, 0.77, -2.82], ["Al", -2.93, 0.93, 2.74], ["Al", 2.75, 0.93, -2.93], ["P", 1.24, -0.57, 4.01], ["P", 4.02, -0.57, 1.24]], "0, not settled": [["P", 1.24, -1.16, -2.09], ["P", -2.09, -1.16, 1.24], ["P", 1.2, 2.12, 1.2], ["P", -1.65, 1.75, -1.65], ["Al", 2.45, -2.36, -0.47], ["Al", -0.48, -2.36, 2.45], ["Al", 2.43, 0.56, 2.44], ["P", 0.93, -3.57, 0.94], ["P", 3.66, -0.86, 0.94], ["P", 0.93, -0.86, 3.67], ["Al", -0.41, -2.31, -3.22], ["Al", -3.22, -2.31, -0.41], ["Al", 2.38, 0.5, -3.21], ["Al", -3.21, 0.5, 2.39], ["Al", 2.37, 3.28, -0.41], ["Al", -0.41, 3.27, 2.37]]}}}, "notes": {"on all the methods": ["Charges from +2 to −2 were calculated, in a supercell of 54 atoms whose images lie 11.6 Å apart. There, at one mean-value k-point, away from Γ, VASP relaxed 15 defect structures with PBEsol, and then, with r²SCAN, the best at each charge that the defect held. A relaxation stops, often at its first step in the second functional, once it is predicted to gain under 4 meV more in the first or 8 meV in the second (16 after its first step), and that gain is counted. One that runs out of steps may have up to 50 meV left. The size correction (after Kumagai and Oba) uses a static permittivity of 9.5.", "An electron that might trap itself beside it wasn't sought.", "This La has no valence electron left to give once the defect's charge is 0, so at +2 the further holes are on the host's atoms.", "Only the nearest neighbours are listed, so longer bonds may be left out.", "Every value leaves out spin–orbit coupling, which in r²SCAN narrows the host's gap by 0.02 eV (1%).", "The host was relaxed with its symmetry kept. On a coarser k-mesh that both codes took, VASP's gap with the supercell's PAW files differs from our DFT code's in HSE06 by +0.004 eV (+0.2%), and in DD-RSH-CAM by +0.014 eV (+0.6%).", "DD-RSH-CAM's share of exact exchange comes from the electronic permittivity in r²SCAN, and wasn't made self-consistent. Fitted to the screening in the random-phase approximation on r²SCAN's bands, its inverse range is 1.23 Å⁻¹.", "The search can miss a lower structure. In the quickest 59 settled defects of a random sample, twelve further random starting structures at each charge that they held lowered the least energy at some Fermi level by over 0.1 eV in 8, in r²SCAN's first supercell, and by up to 1.3 eV (26% of that gap). This record's search had no such random structures.", "To scale any error here, 0.1 eV is 4.4% of this crystal's gap in HSE06. The tests and other runs of ours that the methods' notes cite mostly used earlier builds of the programs."], "on r²SCAN": ["The band edges are HSE06's, by our DFT code, 2.3 eV apart, with the top placed by VASP. Aligned by the mean electrostatic potential, HSE06's valence-band top lies 0.30 eV below r²SCAN's, and its conduction-band bottom 0.05 eV above r²SCAN's, whose gap is 1.93 eV with the supercell's settings. Unless it is said below, a deep level stays put while those edges move, so its depth changes by that edge's shift.", "The defect's levels aren't settled, since the search for a trapped hole found, as its lowest, one that has at most a quarter of its orbital on any one atom, and whose depth this method can't give. Such a carrier can still be a small polaron that one atom shares with its neighbours. By r²SCAN or r²SCAN+rVV10, with the self-interaction taken out, most that we examined had over two thirds of their orbital on seven atoms.", "What follows is what came out all the same, and none of it is settled. As the Fermi level rises through the gap, the defect's charge goes from +2 to +1, then 0. (+2/+1) lies 0.44 eV above the valence-band top and 1.84 eV below the conduction-band bottom. (+1/0) lies 0.81 eV above the valence-band top and 1.47 eV below the conduction-band bottom.", "At a charge of 0, it has 4 P at 2.69 to 2.92 Å, where Al had 4 P at 2.37 Å, and lies 0.7 Å off the site. At a charge of +1, with one unpaired electron and 81% of the atoms' spin on three P and one La, it has 4 P at 2.72 to 2.89 Å, where Al had 4 P at 2.37 Å, and lies 0.8 Å off the site, and 2 P atoms have moved 0.7 Å away from the defect's site. At a charge of +2, it has 4 P at 2.77 to 2.91 Å, where Al had 4 P at 2.37 Å, and lies 1.0 Å off the site, and 2 P atoms have moved 0.8 to 0.9 Å away from the defect's site.", "Formation energy, not settled: 2.83 eV with the Fermi level in mid-gap (1.58 eV at the valence-band top and 2.83 eV at the conduction-band bottom), under the conditions of growth that favour the defect most, with chemical potentials, counted from the elements at 0 K, of −3.45 eV for La and −1.32 eV for Al, in equilibrium with solid LaP from the Materials Project.", "At a charge of +1 the defect can capture an electron from the conduction-band bottom, which frees 1.47 eV. Its luminescence isn't settled, since its levels aren't, so these numbers are only for information. The atoms then move, by 7.0 amu^½ Å in mass-weighted distance, and give 0.44 eV to phonons, so the emission peaks at 1.04 eV. Of that relaxation, 0.05 eV is the correction for the cell's size, mostly for the ions' polarisation beyond it. The motion and its forces are only those within the cell. By the forces that set off that motion, the phonons' mean energy is 31 meV, and so the Huang–Rhys factor is 14. That makes the band 0.27 eV wide at half its height in the cold, and 0.37 eV at 300 K. The two states' parabolas cross 0.62 eV up, which is the classical barrier to capture without light. Any error in HSE06's gap passes into these energies.", "Where La has a partly filled d or f shell, its levels are less sure, since r²SCAN misplaces such a shell.", "These further numbers aren't settled. At a charge of +1 the search for a trapped hole found one that is bound by 0.75 eV, but only 24% of it lies on its leading atom. The distortion that traps the hole costs 0.38 eV, so that its light would peak at 1.15 eV.", "The chemical potentials rest on energies at 0 K in r²SCAN, by our DFT code, of the elements, the host and any competing phases, each relaxed within its symmetry and searched for lower magnetic states in small cells. Those phases were picked from lists of known and predicted crystals by earlier calculations and learned potentials' estimates, so one may have been missed. Unmeasured cells that seem to be only the host with a little of the guest weren't counted.", "The formation energy depends only on the difference between the two chemical potentials, and other pairs may give the same."], "on HSE06": ["The defect's levels aren't settled, since the search for a trapped hole found, as its lowest, one that has at most a quarter of its orbital on any one atom, and whose depth this method can't give. Such a carrier can still be a small polaron that one atom shares with its neighbours. By r²SCAN or r²SCAN+rVV10, with the self-interaction taken out, most that we examined had over two thirds of their orbital on seven atoms. What follows is what came out all the same, and none of it is settled.", "Our DFT code then relaxed the perfect cell and three of the defect's structures in HSE06, on the same lattice. The perfect cell's atoms hardly moved. The valence-band top is the perfect cell's highest level, moved by HSE06's step from its k-point to the true top, and the gap of 2.3 eV is HSE06's by our DFT code.", "At each structure's end our DFT code searched for a lower electronic state, with the net spin free. The atoms were held in that search, so it can miss a state that is lower only once they have moved. For the states that count it found none more than 0.03 eV lower.", "As the Fermi level rises through the gap, the defect's charge goes from +2 to +1, then 0. (+2/+1) lies 0.45 eV above the valence-band top and 1.83 eV below the conduction-band bottom. (+1/0) lies 0.67 eV above the valence-band top and 1.62 eV below the conduction-band bottom.", "Counting from the valence-band top, the study from r²SCAN's energies, in the same gap, has (+2/+1) at 0.44 eV; (+1/0) at 0.81 eV.", "At a charge of 0, it has 4 P at 2.69 to 2.89 Å, where Al had 4 P at 2.37 Å, and lies 0.7 Å off the site. At a charge of +1, with one unpaired electron and 74% of the atoms' spin on three P and one La, it has 4 P at 2.72 to 2.86 Å, where Al had 4 P at 2.37 Å, and lies 0.8 Å off the site, and 2 P atoms have moved 0.7 Å away from the defect's site. At a charge of +2, it has 6 P at 2.79 to 3.38 Å, where Al had 4 P at 2.37 Å, and lies 1.0 Å off the site, and 2 P atoms have moved 0.8 to 0.9 Å away from the defect's site.", "The defect's own relaxation in HSE06 gained 0.02 eV at +2, 0.01 eV at +1 and 0.01 eV at 0.", "At a charge of +1 the defect can capture an electron from the conduction-band bottom, which frees 1.62 eV. Its luminescence isn't settled, since its levels aren't, so these numbers are only for information. The atoms then move, by 7.1 amu^½ Å in mass-weighted distance, and give 0.44 eV to phonons, so the emission peaks at 1.18 eV. Of that relaxation, 0.05 eV is the correction for the cell's size, mostly for the ions' polarisation beyond it. The motion and its forces are only those within the cell. By the forces that set off that motion, the phonons' mean energy is 31 meV, and so the Huang–Rhys factor is 14. That makes the band 0.27 eV wide at half its height in the cold, and 0.37 eV at 300 K. The two states' parabolas cross 0.79 eV up, which is the classical barrier to capture without light. Any error in HSE06's gap passes into these energies.", "Where La has a partly filled d or f shell, its levels are less sure, since its starting structures and spins come from semilocal functionals, and a hybrid too can misplace such a shell."], "on DD-RSH-CAM": ["The defect's levels aren't settled, since the search for a trapped hole found, as its lowest, one that has at most a quarter of its orbital on any one atom, and whose depth this method can't give. Such a carrier can still be a small polaron that one atom shares with its neighbours. By r²SCAN or r²SCAN+rVV10, with the self-interaction taken out, most that we examined had over two thirds of their orbital on seven atoms. What follows is what came out all the same, and none of it is settled.", "Our DFT code then relaxed the perfect cell and three of the defect's structures in DD-RSH-CAM, on the same lattice. The perfect cell's atoms hardly moved. The valence-band top is the perfect cell's highest level, moved by DD-RSH-CAM's step from its k-point to the true top, and the gap of 2.5 eV is DD-RSH-CAM's by our DFT code. DD-RSH-CAM's share of exact exchange falls from 100% at short range to 14% at long range, which is the inverse of the crystal's electronic permittivity, and is half way between at 0.4 Å.", "At each structure's end our DFT code searched for a lower electronic state, with the net spin free. The atoms were held in that search, so it can miss a state that is lower only once they have moved. For the states that count it found none more than 0.03 eV lower.", "As the Fermi level rises through the gap, the defect's charge goes from +2 to +1, then 0. (+2/+1) lies 0.58 eV above the valence-band top and 1.91 eV below the conduction-band bottom. (+1/0) lies 0.80 eV above the valence-band top and 1.68 eV below the conduction-band bottom.", "Counting from the valence-band top, the study from r²SCAN's energies, in HSE06's gap of 2.3 eV, has (+2/+1) at 0.44 eV; (+1/0) at 0.81 eV. That puts (+2/+1) 1.84 eV and (+1/0) 1.47 eV below HSE06's conduction-band bottom.", "At a charge of 0, it has 4 P at 2.70 to 2.90 Å, where Al had 4 P at 2.37 Å, and lies 0.7 Å off the site. At a charge of +1, with one unpaired electron and 74% of the atoms' spin on three P and one La, it has 4 P at 2.72 to 2.86 Å, where Al had 4 P at 2.37 Å, and lies 0.8 Å off the site, and 2 P atoms have moved 0.7 Å away from the defect's site. At a charge of +2, it has 6 P at 2.79 to 3.38 Å, where Al had 4 P at 2.37 Å, and lies 1.0 Å off the site, and 2 P atoms have moved 0.8 to 0.9 Å away from the defect's site.", "The defect's own relaxation in DD-RSH-CAM gained 0.02 eV at +2, 0.01 eV at +1 and 0.01 eV at 0.", "At a charge of +1 the defect can capture an electron from the conduction-band bottom, which frees 1.68 eV. Its luminescence isn't settled, since its levels aren't, so these numbers are only for information. The atoms then move, by 7.1 amu^½ Å in mass-weighted distance, and give 0.44 eV to phonons, so the emission peaks at 1.24 eV. Of that relaxation, 0.05 eV is the correction for the cell's size, mostly for the ions' polarisation beyond it. The motion and its forces are only those within the cell. By the forces that set off that motion, the phonons' mean energy is 31 meV, and so the Huang–Rhys factor is 14. That makes the band 0.27 eV wide at half its height in the cold, and 0.38 eV at 300 K. The two states' parabolas cross 0.88 eV up, which is the classical barrier to capture without light. Any error in DD-RSH-CAM's gap passes into these energies.", "Where La has a partly filled d or f shell, its levels are less sure, since its starting structures and spins come from semilocal functionals, and a hybrid too can misplace such a shell."]}, "run_times": ["HSE06 single point, with a search for lower states, in our DFT code, 2 runs (54 atoms): 37 to 66 s each on 8 vCPUs (AMD EPYC).", "HSE06 relaxation, with a search for lower states, in our DFT code, 4 runs (54 atoms): 26 to 229 s each on 8 vCPUs (AMD EPYC).", "HSE06 band edges of the host in our DFT code (2 atoms): 4 s on 16 vCPUs (AMD EPYC).", "DD-RSH-CAM single point, with a search for lower states, in our DFT code, 2 runs (54 atoms): 87 to 121 s each on 8 vCPUs (AMD EPYC, Intel Xeon).", "DD-RSH-CAM relaxation, with a search for lower states, in our DFT code, 4 runs (54 atoms): 34 to 322 s each on 8 vCPUs (AMD EPYC).", "DD-RSH-CAM band edges of the host in our DFT code (2 atoms): 5 s on 16 vCPUs (AMD EPYC)."]}